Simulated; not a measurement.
{"formula": "Ba2Sr5Ca2", "space_group": "C2/m", "property": "relaxed structure and formation energy", "method": {"name": "r²SCAN", "program": "dft", "known_error": "On alloys and other crystals with few anions or none in our tests, it missed measured formation enthalpies by 0.05 eV per atom and volumes by 1.5% on average. Its competing phases and elements may have used any of our builds. Put on one zero, their energies agreed within 0.13 meV per atom in nine of ten, but about one magnetic run in fifty ended in another state."}, "notes": ["A learned potential took the relaxation's first steps, and DFT finished it. No distortion of lower symmetry was looked for, except any that an order of spins or orbitals brings, so the crystal may be unstable against one.", "The hull is built from a list of measured and predicted phases of these elements, in the same method. Most of those were relaxed by a learned potential and then loosely by DFT, which in a few left the potential's cell as it was.", "The states at the Fermi level are averaged over about 0.1 eV.", "A label such as Sr1 counts that element's sites, in the structure's order.", "The formation energy is relative to bcc Ba, fcc Sr (ferromagnetic in r²SCAN, unlike the real metal; the moments lower that metal by about 8 meV per Sr atom) and fcc Ca.", "Our list of phases has no other structure of this formula, so none was compared."], "caution": "Some of these results are doubtful; see the notes after them.", "structure": {"cell": {"a": 20.107, "b": 4.174, "c": 12.422, "beta": 102.39}, "sites": [["Ba", "4i", 0.4949, 0, 0.3162], ["Sr", "2a", 0, 0, 0], ["Sr", "4i", 0.1677, 0, 0.5552], ["Sr", "4i", 0.1763, 0, 0.2221], ["Ca", "4i", 0.1768, 0, 0.8921]], "relaxed_in": "r²SCAN", "before_relaxation": {"source": "a calculated one from the Alexandria database", "space_group": "C2/m", "cell": {"a": 19.778, "b": 4.134, "c": 12.258, "beta": 102.06}, "sites": [["Ba", "4i", 0.4966, 0, 0.3136], ["Sr", "2a", 0, 0, 0], ["Sr", "4i", 0.165, 0, 0.5549], ["Sr", "4i", 0.1774, 0, 0.2239], ["Ca", "4i", 0.176, 0, 0.8945]]}}, "values": {"formation_energy_eV_per_atom": 0.048, "energy_above_hull_meV_per_atom": 61, "cohesive_energy_eV_per_atom": 1.86, "band_gap_eV": 0.0, "states_at_fermi_level_per_eV_per_atom": 0.96, "unenhanced_sommerfeld_coefficient_mJ_per_K2_per_mol_of_atoms": 2.27, "density_g_per_cm3": 2.59, "volume_Å3_per_atom": 56.57, "magnetic_order": "antiferromagnetic", "kind_of_order_is_decided_in_this_method": true, "net_moment_μB_per_formula_unit": 0.0, "dimensions_of_bonding": 3, "is_polar": false, "nearest_neighbours_Å": {"Sr–Sr": 4.0, "Sr–Ca": 4.06, "Ba–Ba": 4.17}, "neighbours": {"Ba": "3 Ba (2 at 4.17 and 1 at 4.53 Å), 2 Ca at 4.38 Å and 8 Sr at 4.45 to 4.57 Å", "Sr1": "4 Sr (2 at 4.00 and 2 at 4.17 Å), 2 Ca at 4.06 Å and 4 Ba at 4.47 Å", "Sr2": "1 Ca at 4.15 Å, 7 Sr at 4.17 to 4.37 Å and 4 Ba (2 at 4.45 and 2 at 4.56 Å) [cuboctahedron]", "Sr3": "6 Sr at 4.00 to 4.26 Å, 3 Ca (1 at 4.10 and 2 at 4.11 Å) and 2 Ba at 4.57 Å", "Ca": "5 Sr at 4.06 to 4.15 Å, 4 Ca (2 at 4.10 and 2 at 4.17 Å) and 2 Ba at 4.38 Å"}, "lowest_mixture_of_other_formulas": [{"formula": "Sr2Ca", "space_group": "P-3m1", "share_of_atoms": 0.667, "formation_energy_eV_per_atom": -0.01, "structure_is_from": "our own calculations"}, {"formula": "BaSr", "space_group": "C2/m", "share_of_atoms": 0.182, "formation_energy_eV_per_atom": -0.016, "structure_is_by_analogy": true}, {"formula": "Ba13Sr2", "space_group": "P-1", "share_of_atoms": 0.151, "formation_energy_eV_per_atom": -0.022, "structure_is_from": "Alexandria"}], "energy_above_that_mixture_meV_per_atom": 61}, "notes_on_the_results": {"notes": ["Only some starts reach its moments, and DFT often gives such a metal moments that the real one lacks, so this one's may not be real."]}, "run_times": {"relaxation_and_ground_state": ["The learned potential PET-MAD, first guess at the structure, which DFT may not use (9 atoms): 14 s on 4 vCPUs (AMD EPYC).", "r²SCAN single point, 2 runs (9 atoms): 16 s (81 k-points, light settings) and 41 s (24 k-points, spin-polarised) on 4 vCPUs (AMD EPYC).", "r²SCAN single point, 7 runs (spin-polarised, light settings): from 26 s (9 atoms, 80 k-points) to 1.9 min (18 atoms, 40 k-points) on 16 vCPUs (AMD EPYC), summing to 7.5 min.", "r²SCAN relaxation, 6 runs: from 19 s (9 atoms, 108 k-points, 5 steps) to 2.4 min (18 atoms, 54 k-points, spin-polarised, 5 steps) on 16 vCPUs (AMD EPYC), summing to 7.6 min.", "r²SCAN single point (18 atoms, 40 k-points, spin-polarised, light settings): 1.8 min on 16 vCPUs (AMD EPYC).", "r²SCAN single point with band energies (18 atoms, 96 k-points, bands at 89 k-points, spin-polarised): 2.2 min on 16 vCPUs (AMD EPYC).", "Together these used 5.2 vCPU-hours."]}}